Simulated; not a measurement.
{"formula": "Li3Y2PuSe6", "space_group": "C2/m", "property": "magnetic ordering temperature, exchange couplings and magnons", "method": {"name": "r²SCAN fit to collinear orders' energies, with a classical Monte Carlo", "program": "The DFT code and UppASD 6.0.2", "known_error": "Our tests had too few crystals with such spins to give its error."}, "notes": ["These values belong to the calculated collinear order, which may well not be the real one, and another order would have others.", "The couplings are from the energies of collinear orders, with the relaxed crystal held. 10 runs were made, in cells of up to 24 atoms. The k-meshes have 32 to 40 points.", "The Curie–Weiss temperature is much rougher than an ordering temperature, and can have the wrong sign where couplings compete.", "With the same couplings, quantum spins S would have mean-field and Curie–Weiss temperatures (S + 1)/S times as large as these classical ones.", "The remaining notes are on the crystal's structure and ground state.", "A partly filled 5f shell has several states in r²SCAN, and a calculation can end in one that is up to 0.1 eV per atom above the lowest, with another gap and another ranking of the magnetic orders.", "r²SCAN puts the filled 5f levels of plutonium too high and the empty ones too low, so the real gap may be much wider than r²SCAN's.", "With spin–orbit coupling a gap in r²SCAN is usually too narrow, so it needn't be nearer the real one than the gap without.", "r²SCAN can choose the wrong magnetic order, or give one to a crystal that really has none."], "caution": "Some of these results are doubtful; see the notes after them.", "values": {"neel_temperature_K": null}, "structure": {"cell": {"a": 7.098, "b": 12.325, "c": 6.903, "beta": 110.11}, "sites": [["Li", "2a", 0, 0, 0], ["Li", "4g", 0, 0.3324, 0], ["Y", "4h", 0, 0.1666, 0.5], ["Pu", "2d", 0, 0.5, 0.5], ["Se", "4i", 0.2457, 0, 0.7533], ["Se", "8j", 0.2464, 0.1696, 0.2475]], "relaxed_in": "r²SCAN", "starting_structure": "a calculated one from the Alexandria database"}, "ground_state": {"method": "r²SCAN", "program": "dft", "energy_above_hull_meV_per_atom": 0, "magnetic_order": "antiferromagnetic"}, "notes_on_the_results": {"notes": ["Because of the f moments of Pu, none of the figures below is given as a value.", "They are fitted to E = −Σ J e·e over pairs of unit vectors, so a positive J favours parallel spins. There are 5 couplings, out to 9.0 Å, which take in those of longer bonds. They have as many terms as there are energies, so nothing tests the fit. The spins are Pu 5.0 μB, by the orders' net moments. Spin–orbit coupling is left out, and the functional describes the f moments of Pu badly, so what follows may be far from the truth.", "The chief couplings in meV, each with the first atom's number of such neighbours and how their spins lie: Pu–Pu −0.02 (2 at 6.90 Å, parallel), −0.49 (2 at 7.11 Å, opposed), +0.01 (4 at 7.11 Å, half opposed), −0.13 (2 at 8.02 Å, opposed), +0.06 (4 at 9.02 Å, half opposed).", "All of one atom's couplings add up to: Pu +1.19 meV. In such a sum each counts as positive where it favours this order. In the model, parallel spins lie 1.1 meV per spin above this order, with the structure held.", "Cooled in UppASD, the model ends in a spiral or canted state, 0.05 meV per spin below this order. That gain is 7.9% of the cooled state's energy. In that state the Pu–Pu pairs at 7.11 Å that are opposed in this order have a mean cosine of −0.53, and the Pu–Pu pairs at 9.02 Å that are opposed in this order have a mean cosine of +0.75.", "In a classical Monte Carlo (UppASD) the cooled state orders at 2.6 K, against 4.9 K in mean field. That state isn't the collinear order that was calculated. The Curie–Weiss temperature is −3.9 K for these classical spins.", "The remaining notes are on the crystal's structure and ground state.", "The ground state's moments on plutonium are the spins alone, without the orbital moments that spin–orbit coupling brings. The real moments on plutonium, and their order, may be quite different, or they may vanish.", "The ground state's band edges weren't searched for again with spin–orbit coupling, so its gap with that may be too wide."]}, "run_times": {"this_property": ["r²SCAN single point, 10 runs (24 atoms, spin-polarised): from 50 s (40 k-points) to 5.4 min (32 k-points) on 16 vCPUs (Intel Xeon), summing to 20 min.", "UppASD, classical Heisenberg Monte Carlo temperature scan with the model's ground state (2 spins and 14 couplings per cell, supercells of some thousands of spins): 3.0 min on 16 vCPUs (AMD EPYC).", "Together these used 6.2 vCPU-hours."]}}